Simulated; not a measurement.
{"formula": "Mg5Ag4", "space_group": "I4/mmm", "property": "Bader charges", "method": {"name": "r²SCAN, with Bader's analysis of the density", "program": "our DFT code", "known_error": "In our tests on over 100 crystals, our DFT code's and VASP's mean charges of an element differed by 0.01 e in the median, and by about 0.3 e at most, in perchlorates, where our DFT code's match a calculation with all the electrons."}, "notes": ["Sites are numbered by element in the order of the structure's list, and are given only where an element's atoms differ by 0.05 e or more.", "A Bader charge is not an oxidation state: in a salt it's usually smaller, and in an alloy it also counts how the atoms share the space.", "Our own script averages the atoms' charges, and gives any maximum of the density on a bond between two like atoms of a non-metal or metalloid to those atoms.", "Electrons between the atoms, as in an electride, count as an atom's unless the density has a maximum there."], "structure": {"cell": {"a": 9.783, "c": 3.505}, "sites": [["Mg", "2a", 0, 0, 0], ["Mg", "8i", 0.3197, 0, 0], ["Ag", "8h", 0.3329, 0.3329, 0]], "relaxed_in": "r²SCAN", "starting_structure": "a calculated one from the Alexandria database"}, "values": {"mean_charges_e": {"Mg": 1.23, "Ag": -1.53}, "charges_of_unlike_sites_e": {"Mg1": 1.55, "Mg2": 1.15}, "mean_basin_volumes_Å3": {"Mg": 9.5, "Ag": 30.0}}, "ground_state": {"method": "r²SCAN", "program": "our DFT code", "energy_above_hull_meV_per_atom": 46, "magnetic_order": "none"}, "notes_on_the_results": {"notes": ["The remaining notes are on the crystal's structure and ground state.", "Another structure of this formula, one from Alexandria in space group P6_3/mcm, lies 9 meV per atom below the crystal."]}, "run_times": {"this_property": ["Our DFT code, r²SCAN single point with Bader charges (9 atoms, 648 k-points): 32 s on 4 vCPUs (Intel Xeon)."]}}